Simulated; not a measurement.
{"formula": "Fe2Rh3Pd", "space_group": "P4/mmm", "property": "electric field gradients and quadrupole couplings", "method": {"name": "r²SCAN", "program": "our DFT code", "known_error": "In our tests on 74 crystals, none a known magnet or with a U, 83 quadrupole couplings lay typically 10% from the measured ones, but small ones can be far off, and in four salts with nearly degenerate d orbitals Fe's Mössbauer splittings were mostly 1.6 to 3 times too large."}, "notes": ["The gradients are for atoms at rest. Vzz is the tensor's principal value of largest size. A coupling is the size of eQVzz/h, for the isotope's tabulated quadrupole moment Q (Stone, IAEA, INDC(NDS)-0833, 2021). A site's number counts its element's sites in the structure's order.", "The gradient at Pd is what is left of large parts that cancel. In our repeats of gradients over 0.3 × 10²¹ V/m² that passed our other checks, our DFT code's and VASP's sizes differed by over a quarter at 3 of 36 sites of Pd and 12 of 55 of Pt.", "The gradients are those of the magnetic state, whose order, uneven filling of the orbitals or slight distortion can give a site a gradient or an asymmetry that the structure's symmetry forbids. Where it makes a site's atoms differ, the largest is given. An NQR line leaves out the hyperfine field of that order, which would split it.", "The remaining notes are on the crystal's structure and ground state.", "r²SCAN puts the magnetic metals Cr, Fe and Co too low in energy beside many of their compounds, so one that has been made can seem unstable, most of all where that element is among its competing phases.", "r²SCAN can give a metal moments that are too large, or that the real one lacks, and can choose the wrong order."], "caution": "Some of these results are doubtful; see the notes after them.", "values": {"sites": {"Fe": {"Vzz_1e21_V_per_m2": 0.91, "asymmetry": 0.0}, "Rh1": {"Vzz_1e21_V_per_m2": 2.62, "asymmetry": 0.0}, "Rh2": {"Vzz_1e21_V_per_m2": 2.33, "asymmetry": 0.0}, "Pd": {"Vzz_1e21_V_per_m2": -1.38, "asymmetry": 0.0, "Vzz_axis": "along c", "isotope": "105Pd", "quadrupole_coupling_size_MHz": 22.1, "highest_NQR_line_MHz": 6.62}}}, "structure": {"cell": {"a": 2.948, "c": 9.608}, "sites": [["Fe", "2g", 0, 0, 0.1607], ["Rh", "1c", 0.5, 0.5, 0], ["Rh", "2h", 0.5, 0.5, 0.3074], ["Pd", "1b", 0, 0, 0.5]], "relaxed_in": "r²SCAN", "starting_structure": "a calculated one from the Alexandria database"}, "ground_state": {"method": "r²SCAN", "program": "our DFT code", "energy_above_hull_meV_per_atom": 42, "magnetic_order": "ferromagnetic"}, "notes_on_the_results": {"notes": ["By Löwdin's projections, Pd's d orbitals hold 9.31 electrons, and dxy + dx²−y² − (dxz + dyz)/2 − dz² is −0.02, with z along the axis of Vzz. These counts move charge from anions to cations, so they compare only between sites with like neighbours, and to about 0.03 electron. A positive imbalance makes Vzz more positive, but uneven p orbitals, which aren't counted, often outweigh it.", "At Fe, Rh1 and Rh2, a coarser mesh of k-points may change the gradient by up to a quarter, or by 0.04 × 10²¹ V/m² where it is small.", "The remaining notes are on the crystal's structure and ground state.", "The ground state leaves out spin–orbit coupling, which is strong on Rh, and can change or remove the moments, and with them the order and any gap."]}, "run_times": {"this_property": ["Our DFT code, r²SCAN single point with electric field gradients, 2 runs (6 atoms, spin-polarised): 40 s (2,250 k-points) and 87 s (4,704 k-points) on 16 vCPUs (Intel Xeon).", "Our DFT code, r²SCAN single point (6 atoms, 1,152 k-points, spin-polarised): 85 s on 4 vCPUs (Intel Xeon).", "Together these used 40 vCPU-minutes."]}}